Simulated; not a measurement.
{"formula": "RbClO3", "space_group": "R3m", "property": "the optical frequencies, with the atoms that move in each", "method": {"name": "lattice dynamics at Γ, starting from the crystal as relaxed in revTPSS", "program": "VASP 6.6.1", "run_in": "revTPSS", "as_run": ["VASP calculated the vibrations at Γ from displacements in revTPSS, for the relaxed crystal."], "in_general": "The harmonic frequencies at the zone centre of the primitive cell are calculated in the ground state's own method and magnetic order, for a metal or an insulator. They leave out the longitudinal shift, anharmonicity and the rest of the zone, so they can't show that a crystal is stable. Against 15 or more crystals' measurements, r²SCAN's and HSE06's highest frequency was typically 2 or 3% off, more if soft. Our DFT code gives the force constants, or VASP the forces on displaced atoms, from which our own scripts take them. The scripts impose the crystal's symmetry and the acoustic sum rule, and find the modes."}, "notes": ["VASP calculated the vibrations at Γ from displacements in revTPSS, for the relaxed crystal."], "structure": {"cell": {"a": 6.041, "c": 9.231}, "sites": [["Rb", "3a", 0, 0, 0], ["Cl", "3a", 0, 0, 0.4856], ["O", "9b", 0.1337, 0.8663, 0.4241]], "relaxed_in": "revTPSS", "starting_structure": "a measured one from the Crystallography Open Database"}, "values": {"lowest_optical_vibration_at_Γ_in_cm⁻¹": 69, "highest_vibration_at_Γ_without_the_longitudinal_shift_in_cm⁻¹": 908}, "notes_on_the_results": {"notes": ["Optical vibrations at Γ in cm⁻¹, each with the element that has the largest share of its kinetic energy: 69 (49% Rb), 85 (×2, 49% Rb), 93 (100% O), 116 (×2, 95% O), 453 (×2, 87% O), 577 (70% O), 898 (72% O), 908 (×2, 61% O). In a polar crystal these are the transverse frequencies.", "Each element's frequency in cm⁻¹, if one of its atoms moved in every primitive cell, all in step, with the other atoms held, as a root mean square over sites and directions: Rb 57, Cl 585 and O 496. The root mean square of all the frequencies at Γ, with the three acoustic ones as zero, is 466 cm⁻¹."]}, "run_times": {"this_calculation": ["VASP, revTPSS forces in one displaced cell for Γ phonons, 8 runs (5 atoms, 108 k-points): 27 to 90 s each on 16 vCPUs, summing to 6.0 min."]}}